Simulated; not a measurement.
{"formula": "Au6Al2Ge", "space_group": "C2/m", "property": "relaxed structure and formation energy", "method": {"name": "r²SCAN", "program": "our DFT code", "known_error": "On alloys and other crystals with few anions or none in our tests, it missed measured formation enthalpies by 0.05 eV per atom and volumes by 1.5% on average. Its competing phases and elements may have used any of our builds. Put on one zero, their energies agreed within 0.13 meV per atom in nine of ten, but about one magnetic run in fifty ended in another state."}, "notes": ["DFT took every step of the relaxation. No distortion of lower symmetry was looked for, except any that an order of spins or orbitals brings, so the crystal may be unstable against one.", "The values with spin–orbit coupling rest on a further run, with no atom moved. All the others leave it out. In our tests on six compounds, our DFT code and VASP differed by 0.01 eV per atom on average in the coupling's effect on the formation energy.", "The hull is built from a list of measured and predicted phases of these elements, in the same method. Most of those were relaxed by a learned potential and then loosely by DFT, which in a few left the potential's cell as it was.", "In our tests the cohesive energies of 22 transition metals missed by 0.4 eV per atom on average, and a compound carries its elements' errors in proportion.", "The states at the Fermi level are averaged over about 0.1 eV.", "A label such as Au1 counts that element's sites, in the structure's order.", "The formation energy is relative to fcc Au, fcc Al and diamond Ge.", "Our list of phases has no other structure of this formula, so none was compared."], "caution": "Some of these results are doubtful; see the notes after them.", "values": {"formation_energy_eV_per_atom": -0.154, "energy_above_hull_meV_per_atom": 72, "cohesive_energy_eV_per_atom": 3.67, "band_gap_eV": 0.0, "states_at_fermi_level_per_eV_per_atom": 0.28, "unenhanced_sommerfeld_coefficient_mJ_per_K2_per_mol_of_atoms": 0.66, "density_g_per_cm3": 13.31, "volume_Å3_per_atom": 18.14, "magnetic_order": "none", "formation_energy_with_spin_orbit_eV_per_atom": -0.166, "band_gap_with_spin_orbit_eV": 0.0, "states_at_fermi_level_with_spin_orbit_per_eV_per_atom": 0.28, "dimensions_of_bonding": 3, "is_polar": false, "nearest_neighbours_Å": {"Au–Al": 2.6, "Au–Ge": 2.71}, "neighbours": {"Au1": "1 Ge at 2.71 Å, 3 Al (2 at 2.75 and 1 at 2.76 Å) and 6 Au (5 at 2.78 to 2.91 and 1 at 3.42 Å)", "Au2": "3 Ge (2 at 2.73 and 1 at 2.76 Å), 1 Al at 2.76 Å and 7 Au at 2.91 to 3.42 Å", "Au3": "4 Al (1 at 2.60, 2 at 2.62 and 1 at 2.77 Å) and 5 Au at 2.78 to 3.09 Å", "Al": "8 Au at 2.60 to 2.77 Å", "Ge": "8 Au (2 at 2.71, 4 at 2.73 and 2 at 2.76 Å)"}, "shortest_distances_of_other_pairs_Å": {"Al–Ge": 3.46, "Al–Al": 3.47}, "lowest_mixture_of_other_formulas": [{"formula": "Au8Al3", "space_group": "R-3c", "share_of_atoms": 0.611, "formation_energy_eV_per_atom": -0.274, "structure_is_from": "the Materials Project"}, {"formula": "Au4Al", "space_group": "P2_13", "share_of_atoms": 0.278, "formation_energy_eV_per_atom": -0.212, "structure_is_from": "the Materials Project"}, {"formula": "Ge", "share_of_atoms": 0.111}], "energy_above_that_mixture_meV_per_atom": 72}, "structure": {"cell": {"a": 8.095, "b": 4.563, "c": 8.954, "beta": 99.13}, "sites": [["Au", "4i", 0.0976, 0, 0.7244], ["Au", "4i", 0.3447, 0, 0.0714], ["Au", "4i", 0.4082, 0, 0.628], ["Al", "4i", 0.2463, 0, 0.3533], ["Ge", "2a", 0, 0, 0]], "relaxed_in": "r²SCAN", "before_relaxation": {"source": "a calculated one from the Alexandria database", "space_group": "C2/m", "cell": {"a": 8.238, "b": 4.637, "c": 8.911, "beta": 99.49}, "sites": [["Au", "4i", 0.0991, 0, 0.7188], ["Au", "4i", 0.3447, 0, 0.0712], ["Au", "4i", 0.4088, 0, 0.6278], ["Al", "4i", 0.242, 0, 0.3503], ["Ge", "2a", 0, 0, 0]]}}, "notes_on_the_results": {"notes": ["Started from a learned potential's guess instead, DFT relaxes the crystal into another form, which isn't clearly lower.", "No lower state came from starting with parallel spins."]}, "run_times": {"relaxation_and_ground_state": ["The learned potential PET-MAD, first guess at the structure, which DFT may not use (9 atoms): 10 s on 4 vCPUs (AMD EPYC).", "Our DFT code, r²SCAN single point, 6 runs (9 atoms): from 11 s (50 k-points, spin-polarised) to 20 s (192 k-points, spin-polarised, light settings) on 4 vCPUs (AMD EPYC), summing to 85 s.", "Our DFT code, r²SCAN single point, 4 runs (9 atoms): from 7 s (200 k-points, spin-polarised, light settings) to 11 s (576 k-points) on 16 vCPUs (AMD EPYC), summing to 37 s.", "Our DFT code, r²SCAN relaxation, 5 runs (9 atoms): from 8 s (100 k-points, 5 steps) to 20 s (576 k-points, 6 steps) on 16 vCPUs (AMD EPYC), summing to 76 s.", "Our DFT code, r²SCAN single point with band energies (9 atoms, 288 k-points, bands at 369 k-points): 12 s on 16 vCPUs (AMD EPYC).", "Our DFT code, r²SCAN single point with density of states (9 atoms, 144 k-points, 1,152-point k-mesh for the density of states): 9 s on 16 vCPUs (AMD EPYC).", "Our DFT code, r²SCAN+SOC single point with density of states (9 atoms, 144 k-points, 1,152-point k-mesh for the density of states): 53 s on 16 vCPUs (AMD EPYC).", "Together these used 56 vCPU-minutes."]}}